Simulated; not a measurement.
{"formula": "Ba(H2S)(SH)2", "space_group": "Pmc2_1", "property": "band gap", "method": {"name": "HSE06, without phonons or spin–orbit coupling, but for the values that name the coupling", "program": "dft", "known_error": "In our tests on crystals other than halides to which it gave 4 to 6 eV, HSE06 missed 14 measured band gaps by 0.4 eV on average, nearly always too narrow, and 28 edges of absorption by as much, either way."}, "structure": {"cell": {"a": 4.536, "b": 8.057, "c": 8.242}, "sites": [["Ba", "2a", 0, 0.1374, 0], ["H", "2b", 0.5, 0.197, 0.3488], ["H", "2b", 0.5, 0.471, 0.8446], ["H", "4c", 0.2173, 0.3704, 0.5777], ["S", "2a", 0, 0.2579, 0.6179], ["S", "2b", 0.5, 0.0475, 0.2757], ["S", "2b", 0.5, 0.4178, 0.9995]], "relaxed_in": "r²SCAN+rVV10", "starting_structure": "a calculated one from the Open Quantum Materials Database"}, "values": {"band_gap_eV": 4.86, "gap_type": "direct", "valence_top_at": "Γ", "conduction_bottom_at": "Γ", "least_direct_gap_eV": 4.86, "band_gap_with_spin_orbit_eV": 4.84}, "ground_state": {"method": "r²SCAN+rVV10", "program": "dft", "energy_above_hull_meV_per_atom": 0, "band_gap_eV": 4.12, "magnetic_order": "none"}, "notes_on_the_results": {"notes": ["The gap with spin–orbit coupling is HSE06's, less the 0.02 eV that the coupling takes from the gap in r²SCAN on this structure."]}, "run_times": {"this_property": ["HSE06 single point (16 atoms, 16 k-points): 7 s on 16 vCPUs (AMD EPYC).", "r²SCAN single point, 2 runs (16 atoms): 8 s (45 k-points) and 11 s (128 k-points) on 4 vCPUs.", "r²SCAN single point with band energies (16 atoms, 45 k-points, bands at 67 k-points): 9 s on 16 vCPUs (AMD EPYC).", "r²SCAN single point with band energies (16 atoms, 45 k-points, bands at 4 k-points): 9 s on 4 vCPUs (Intel Xeon).", "r²SCAN+SOC single point with band energies (16 atoms, 45 k-points, with a search for the band edges over many further k-points): 28 s on 16 vCPUs (AMD EPYC).", "Together these used 14 vCPU-minutes.", "Of these, the runs added for a study of the band edges with spin–orbit coupling (methods run: r²SCAN, r²SCAN+SOC) used 12 vCPU-minutes.", "A calculation may also rest on runs that weren't added for it."]}}